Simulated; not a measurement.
{"formula": "Sr2La3NpN6", "space_group": "C2/m", "property": "orbital make-up of the electronic states", "method": {"name": "r²SCAN, with Löwdin's projections of the states", "program": "our DFT code", "known_error": "In our tests on 61 crystals, our DFT code and VASP agreed within 0.05 eV on a centre and 1 point on a share nine times in ten, but another choice of orbitals often changes a share by 10 to 60% of itself, and typically moves a centre by 0.1 eV, or by 0.3 for an early metal's d and 0.7 for a metal's p."}, "notes": ["Our DFT code projects the states on free atoms' orbitals, made orthogonal by Löwdin's method, and our own script averages over energy, so counts and shares are approximate.", "A shell's centre is the mean energy of the middle 80% of its filled states, over all its element's atoms, and its marks are the means around their 10% and 90% points. Its count includes its share of the bonds, so a formally empty shell has one too.", "What a shell has below the lowest energy that is counted, as in the 2s bands of N, O and F, is left out, so its count can be short.", "Energies are from the valence-band top, and states are counted down to −12 eV. A shell may have gaps between its marks, so its centre is a mean and needn't be a level. Weight in a distant band can pull a mark far out, and the centre too.", "In reality the 5f states of Np are much changed by spin–orbit coupling and by correlation, which are left out, so their figures are only a rough guide.", "The shares of the highest filled and the lowest empty state are means over any states that are degenerate with them. Those within 0.3 eV can differ, since a flatter band nearby can outweigh that state.", "The rest of the states lies in shells that aren't named, such as most elements' outer s, or in no orbital, as between the atoms. Most metals' empty p shells aren't projected on, so their neighbours' counts and shares take in part of that weight.", "The empty d shell of Sr is projected on for the shares, and not for the counts.", "The d shells of Sr, La and Np are wide enough to take in part of the neighbours' states, so their weight in the filled states can be too high.", "The f shell of La is empty in the free atom, so its count is mixed in from other states, and its weight in the filled states depends much on the projection.", "The remaining notes are on the crystal's structure and ground state.", "A partly filled 5f shell has several states in r²SCAN, and a calculation can end in one that is up to 0.1 eV per atom above the lowest, with another gap and another ranking of the magnetic orders.", "The ground state's moments on neptunium are the spins alone, without the orbital moments that spin–orbit coupling brings. The real moments on neptunium, and their order, may be quite different, or they may vanish.", "r²SCAN puts the filled 5f levels of neptunium too high and the empty ones too low, so the real gap may be much wider than r²SCAN's.", "r²SCAN can choose the wrong magnetic order, or give one to a crystal that really has none."], "caution": "The crystal's structure or ground state is in some doubt; see the notes after the results.", "values": {"filled_shells": {"La 5d": {"electrons_per_atom": 1.5, "centre_eV": -2.28, "lower_mark_eV": -4.5, "upper_mark_eV": -1.2}, "La 4f": {"electrons_per_atom": 0.2, "centre_eV": -1.78, "lower_mark_eV": -4.3, "upper_mark_eV": -1.0}, "Np 6d": {"electrons_per_atom": 1.9, "centre_eV": -2.61, "lower_mark_eV": -3.4, "upper_mark_eV": -1.7}, "Np 5f": {"electrons_per_atom": 3.8, "centre_eV": -1.09, "lower_mark_eV": -2.4, "upper_mark_eV": -0.1}, "N 2p": {"electrons_per_atom": 4.1, "centre_eV": -2.02, "lower_mark_eV": -3.1, "upper_mark_eV": -1.1}}, "shares_within_0.3_eV_of_the_valence_band_top_percent": {"Np 5f": 71, "N 2p": 14, "La 5d": 8, "Sr 4d": 3, "La 4f": 1, "the rest": 2}, "shares_within_0.3_eV_of_the_conduction_band_bottom_percent": {"La 5d": 55, "Sr 4d": 21, "Np 6d": 7, "Np 5f": 7, "N 2p": 6, "La 4f": 2, "the rest": 2}, "shares_of_the_highest_filled_state_percent": {"Np 5f": 66, "N 2p": 21, "La 5d": 7, "La 4f": 2, "Sr 4d": 1, "the rest": 2}, "shares_of_the_lowest_empty_state_percent": {"La 5d": 59, "Sr 4d": 25, "Np 6d": 9, "N 2p": 5, "La 4f": 1, "the rest": 2}}, "structure": {"cell": {"a": 6.431, "b": 11.106, "c": 6.396, "beta": 109.94}, "sites": [["Sr", "4g", 0, 0.1663, 0], ["La", "2c", 0, 0, 0.5], ["La", "4h", 0, 0.3415, 0.5], ["Np", "2b", 0, 0.5, 0], ["N", "4i", 0.2787, 0, 0.2703], ["N", "8j", 0.2113, 0.362, 0.2286]], "relaxed_in": "r²SCAN", "starting_structure": "a calculated one from the Alexandria database"}, "ground_state": {"method": "r²SCAN", "program": "our DFT code", "energy_above_hull_meV_per_atom": 19, "magnetic_order": "antiferromagnetic", "kind_of_order_is_decided_in_this_method": false}, "notes_on_the_results": {"notes": ["The remaining notes are on the crystal's structure and ground state.", "The magnetic order is undecided, since the lowest states are too close to rank with confidence.", "The gap depends on the order: in r²SCAN and on the same k-points, another state, with a net moment of 2.0 μB per formula unit, has a gap that is 0.22 eV narrower."]}, "run_times": {"this_property": ["Our DFT code, r²SCAN single point with density of states, 2 runs (24 atoms, 108 k-points, 500-point k-mesh for the density of states, spin-polarised): 98 s to 4.9 min each on 16 vCPUs.", "Of these, the runs added for the analysis of the shells (methods run: r²SCAN) used 26 vCPU-minutes.", "Of these, the runs added for the analysis of the band edges (methods run: r²SCAN) used 78 vCPU-minutes.", "A calculation may also rest on runs that weren't added for it."]}}